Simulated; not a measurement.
{"material": "amorphous La₀.₇Nd₀.₃O₁.₅ on GaN", "family": "amorphous insulators on GaN and silicon carbide", "design": {"channel": "GaN", "host": "La", "guest": "Nd", "share": 0.3, "nitrogen": 0}, "what": "one periodic stack of partly crystallised La₀.₇Nd₀.₃O₁.₅ and GaN(0001), with two interfaces", "formula": "Ga120La28Nd12H18N120O69", "method": "Quenched from the melt with the learned potential PET-MAD, and partly relaxed in r²SCAN (our DFT code) with the channel's inner planes held. The barriers use this stack's line-up, HSE06 edges for the channel, and dielectric-dependent PBE0 edges for the vibrating glass. The channel is two mirrored halves, whose backs are capped with hydrogen and face each other across a gap.", "check_against_measurements": {"summary": "Barriers for holes were compared with 18 photoemission values from three groups, mostly of simple oxides on GaN. A change of insulator within one group's values was 0.63 eV off, against 1.03 eV for predicting no change, but among the metal oxides alone it was hardly better than predicting no change. Barriers for electrons failed the same check (1.6 eV off, no better than no change), and oxynitrides, the interface's own dipole and the other properties are unchecked.", "properties": {"barrier for holes": {"bar": "missed, with an error in a change of 0.63 eV, where 0.5 was allowed and predicting no change gives 1.03", "least_change_taken_as_resolved": "0.65 eV"}}, "failed": {"barrier for electrons": "an error in a change of 1.63 eV, against a bar of 0.50 and 1.60 for predicting no change"}}, "known_limit": "Against 12 measured cases on GaN and SiC, ten of this method's conduction edges were within about 0.8 eV, as often high as low. MgO's was about 3 eV too low, and that of an oxide of Al and Ti 1.5 eV too high. So a change in the barrier for electrons between insulators was no better than predicting none. Where our DFT code holds a lanthanide's 4f shell in the core, it uses pslibrary's PAW files with an added f projector. That projector was set by agreement with VASP, so a repeat in VASP isn't wholly independent.", "caveats": ["The learned potential treated Nd as La. DFT has Nd with its 4f shell in the core, so the edges leave out any 4f levels.", "By our own rule, a cell is partly crystallised if its cations' strongest Bragg peak is over half a perfect crystal's. Glassy ones have 0.15 to 0.4 of it, and some lie between.", "The hybrid's gaps of these glasses can miss those of real films by about 2 eV either way. Silica's is 9.9 eV against a measured 8.9 (Afanas'ev and Stesmans, 2000), and MgO's barriers on GaN are 2.3 eV for holes and 0.1 for electrons, against a measured 1.2 and 2.8 (Supardan and colleagues, 2019)."], "against_photoemission": "This very pair wasn't compared. In the check's La₂O₃ on GaN, the barrier for holes is 0.97 eV below one group's measured value. This design may miss by another amount.", "quench_ps": 13.8, "partly_crystallised": true, "strongest_bragg_peak_of_the_cations": 0.538, "barriers_ev": {"electrons": 1.802, "holes": 0.142}, "r2scan_gap_at_one_k_point_ev": 2.012, "largest_force_left_ev_angstrom": 0.611, "structure_from_learned_potential": {"lattice_angstrom": [[9.567, 5.524, 0.0], [-9.567, 5.524, 0.0], [0.0, 0.0, 49.295]], "sites_fractional": [["Ga", 0.0036, 0.5057, 0.5695], ["Ga", 0.1614, 0.8363, 0.5598], ["Ga", 0.003, 0.9909, 0.569], ["Ga", 0.1627, 0.3312, 0.5719], ["Ga", 0.3377, 0.6698, 0.5711], ["Ga", 0.3282, 0.1695, 0.571], ["Ga", 0.5004, 0.4998, 0.5622], ["Ga", 0.6667, 0.8321, 0.57], ["Ga", 0.492, 0.9975, 0.5716], ["Ga", 0.6682, 0.3317, 0.5617], ["Ga", 0.8273, 0.6587, 0.5711], ["Ga", 0.8365, 0.1629, 0.5709], ["N", 0.1715, 0.6709, 0.5557], ["N", 0.331, 0.0051, 0.5561], ["N", 0.1641, 0.1675, 0.5563], ["N", 0.3317, 0.4995, 0.5573], ["N", 0.5, 0.836, 0.5569], ["N", 0.5006, 0.3324, 0.5551], ["N", 0.6665, 0.6662, 0.5553], ["N", 0.8361, 0.997, 0.5569], ["N", 0.6644, 0.1612, 0.5574], ["N", 0.8346, 0.4984, 0.5554], ["N", 0.9877, 0.8198, 0.5538], ["N", 0.9987, 0.3354, 0.5571], ["Ga", 0.1675, 0.665, 0.5156], ["Ga", 0.336, 0.0032, 0.5158], ["Ga", 0.1661, 0.1672, 0.5171], ["Ga", 0.3306, 0.4995, 0.5164], ["Ga", 0.5001, 0.8335, 0.5173], ["Ga", 0.4986, 0.332, 0.5148], ["Ga", 0.6686, 0.6688, 0.5158], ["Ga", 0.8339, 0.9997, 0.5171], ["Ga", 0.667, 0.1635, 0.5164], ["Ga", 0.8357, 0.5022, 0.5157], ["Ga", 0.9963, 0.8322, 0.5147], ["Ga", 0.9997, 0.3329, 0.5173], ["N", 0.0, 0.5, 0.5035], ["N", 0.1667, 0.8333, 0.5035], ["N", 0.0, 0.0, 0.5035], ["N", 0.1667, 0.3333, 0.5035], ["N", 0.3333, 0.6667, 0.5035], ["N", 0.3333, 0.1667, 0.5035], ["N", 0.5, 0.5, 0.5035], ["N", 0.6667, 0.8333, 0.5035], ["N", 0.5, 0.0, 0.5035], ["N", 0.6667, 0.3333, 0.5035], ["N", 0.8333, 0.6667, 0.5035], ["N", 0.8333, 0.1667, 0.5035], ["Ga", 0.0, 0.5, 0.4638], ["Ga", 0.1667, 0.8333, 0.4638], ["Ga", 0.0, 0.0, 0.4638], ["Ga", 0.1667, 0.3333, 0.4638], ["Ga", 0.3333, 0.6667, 0.4638], ["Ga", 0.3333, 0.1667, 0.4638], ["Ga", 0.5, 0.5, 0.4638], ["Ga", 0.6667, 0.8333, 0.4638], ["Ga", 0.5, 0.0, 0.4638], ["Ga", 0.6667, 0.3333, 0.4638], ["Ga", 0.8333, 0.6667, 0.4638], ["Ga", 0.8333, 0.1667, 0.4638], ["N", 0.1667, 0.6667, 0.4508], ["N", 0.3333, 1.0, 0.4508], ["N", 0.1667, 0.1667, 0.4508], ["N", 0.3333, 0.5, 0.4508], ["N", 0.5, 0.8333, 0.4508], ["N", 0.5, 0.3333, 0.4508], ["N", 0.6667, 0.6667, 0.4508], ["N", 0.8333, 1.0, 0.4508], ["N", 0.6667, 0.1667, 0.4508], ["N", 0.8333, 0.5, 0.4508], ["N", 0.0, 0.8333, 0.4508], ["N", 1.0, 0.3333, 0.4508], ["Ga", 0.1667, 0.6667, 0.4111], ["Ga", 0.3333, 1.0, 0.4111], ["Ga", 0.1667, 0.1667, 0.4111], ["Ga", 0.3333, 0.5, 0.4111], ["Ga", 0.5, 0.8333, 0.4111], ["Ga", 0.5, 0.3333, 0.4111], ["Ga", 0.6667, 0.6667, 0.4111], ["Ga", 0.8333, 1.0, 0.4111], ["Ga", 0.6667, 0.1667, 0.4111], ["Ga", 0.8333, 0.5, 0.4111], ["Ga", 0.0, 0.8333, 0.4111], ["Ga", 1.0, 0.3333, 0.4111], ["N", 0.0, 0.5, 0.3981], ["N", 0.1667, 0.8333, 0.3981], ["N", 0.0, 0.0, 0.3981], ["N", 0.1667, 0.3333, 0.3981], ["N", 0.3333, 0.6667, 0.3981], ["N", 0.3333, 0.1667, 0.3981], ["N", 0.5, 0.5, 0.3981], ["N", 0.6667, 0.8333, 0.3981], ["N", 0.5, 0.0, 0.3981], ["N", 0.6667, 0.3333, 0.3981], ["N", 0.8333, 0.6667, 0.3981], ["N", 0.8333, 0.1667, 0.3981], ["Ga", 0.0, 0.5, 0.3584], ["Ga", 0.1667, 0.8333, 0.3584], ["Ga", 0.0, 0.0, 0.3584], ["Ga", 0.1667, 0.3333, 0.3584], ["Ga", 0.3333, 0.6667, 0.3584], ["Ga", 0.3333, 0.1667, 0.3584], ["Ga", 0.5, 0.5, 0.3584], ["Ga", 0.6667, 0.8333, 0.3584], ["Ga", 0.5, 0.0, 0.3584], ["Ga", 0.6667, 0.3333, 0.3584], ["Ga", 0.8333, 0.6667, 0.3584], ["Ga", 0.8333, 0.1667, 0.3584], ["N", 0.1667, 0.6667, 0.3454], ["N", 0.3333, 1.0, 0.3454], ["N", 0.1667, 0.1667, 0.3454], ["N", 0.3333, 0.5, 0.3454], ["N", 0.5, 0.8333, 0.3454], ["N", 0.5, 0.3333, 0.3454], ["N", 0.6667, 0.6667, 0.3454], ["N", 0.8333, 1.0, 0.3454], ["N", 0.6667, 0.1667, 0.3454], ["N", 0.8333, 0.5, 0.3454], ["N", 0.0, 0.8333, 0.3454], ["N", 1.0, 0.3333, 0.3454], ["H", 0.3333, 1.0, 0.3248], ["H", 0.1667, 0.1667, 0.3248], ["H", 0.3333, 0.5, 0.3248], ["H", 0.5, 0.8333, 0.3248], ["H", 0.6667, 0.6667, 0.3248], ["H", 0.6667, 0.1667, 0.3248], ["H", 0.8333, 0.5, 0.3248], ["H", 0.0, 0.8333, 0.3248], ["H", 1.0, 0.3333, 0.3248], ["Ga", 0.0068, 0.5085, 0.9986], ["Ga", 0.1704, 0.8375, 0.0001], ["Ga", 0.9978, 0.9947, 0.9986], ["Ga", 0.1697, 0.3262, 0.9992], ["Ga", 0.3386, 0.6573, 0.9979], ["Ga", 0.3411, 0.1692, 0.9981], ["Ga", 0.5136, 0.5017, 0.9986], ["Ga", 0.6681, 0.8339, 0.0094], ["Ga", 0.4946, 0.9907, 0.001], ["Ga", 0.6689, 0.3317, 0.9996], ["Ga", 0.8372, 0.6672, 0.0091], ["Ga", 0.8258, 0.1606, 0.9998], ["N", 0.1757, 0.6698, 0.012], ["N", 0.3349, 0.002, 0.0135], ["N", 0.1668, 0.1586, 0.012], ["N", 0.3392, 0.4933, 0.0122], ["N", 0.4977, 0.8256, 0.014], ["N", 0.5052, 0.3342, 0.013], ["N", 0.6706, 0.6681, 0.0151], ["N", 0.8363, 0.0008, 0.0139], ["N", 0.6626, 0.1616, 0.0132], ["N", 0.8366, 0.4993, 0.0135], ["N", 0.0025, 0.8341, 0.0141], ["N", 0.9993, 0.3326, 0.0105], ["Ga", 0.1682, 0.6673, 0.052], ["Ga", 0.3336, 0.0013, 0.0527], ["Ga", 0.1679, 0.1661, 0.0519], ["Ga", 0.334, 0.4991, 0.052], ["Ga", 0.4966, 0.8322, 0.0539], ["Ga", 0.4999, 0.3327, 0.0523], ["Ga", 0.6648, 0.6643, 0.0552], ["Ga", 0.8366, 0.003, 0.0539], ["Ga", 0.6659, 0.1659, 0.0527], ["Ga", 0.8337, 0.4969, 0.0537], ["Ga", 0.0032, 0.8363, 0.0539], ["Ga", 0.0007, 0.3337, 0.0517], ["N", 0.0, 0.5, 0.0657], ["N", 0.1667, 0.8333, 0.0657], ["N", 0.0, 0.0, 0.0657], ["N", 0.1667, 0.3333, 0.0657], ["N", 0.3333, 0.6667, 0.0657], ["N", 0.3333, 0.1667, 0.0657], ["N", 0.5, 0.5, 0.0657], ["N", 0.6667, 0.8333, 0.0657], ["N", 0.5, 0.0, 0.0657], ["N", 0.6667, 0.3333, 0.0657], ["N", 0.8333, 0.6667, 0.0657], ["N", 0.8333, 0.1667, 0.0657], ["Ga", 0.0, 0.5, 0.1054], ["Ga", 0.1667, 0.8333, 0.1054], ["Ga", 0.0, 0.0, 0.1054], ["Ga", 0.1667, 0.3333, 0.1054], ["Ga", 0.3333, 0.6667, 0.1054], ["Ga", 0.3333, 0.1667, 0.1054], ["Ga", 0.5, 0.5, 0.1054], ["Ga", 0.6667, 0.8333, 0.1054], ["Ga", 0.5, 0.0, 0.1054], ["Ga", 0.6667, 0.3333, 0.1054], ["Ga", 0.8333, 0.6667, 0.1054], ["Ga", 0.8333, 0.1667, 0.1054], ["N", 0.1667, 0.6667, 0.1184], ["N", 0.3333, 1.0, 0.1184], ["N", 0.1667, 0.1667, 0.1184], ["N", 0.3333, 0.5, 0.1184], ["N", 0.5, 0.8333, 0.1184], ["N", 0.5, 0.3333, 0.1184], ["N", 0.6667, 0.6667, 0.1184], ["N", 0.8333, 1.0, 0.1184], ["N", 0.6667, 0.1667, 0.1184], ["N", 0.8333, 0.5, 0.1184], ["N", 0.0, 0.8333, 0.1184], ["N", 1.0, 0.3333, 0.1184], ["Ga", 0.1667, 0.6667, 0.1581], ["Ga", 0.3333, 1.0, 0.1581], ["Ga", 0.1667, 0.1667, 0.1581], ["Ga", 0.3333, 0.5, 0.1581], ["Ga", 0.5, 0.8333, 0.1581], ["Ga", 0.5, 0.3333, 0.1581], ["Ga", 0.6667, 0.6667, 0.1581], ["Ga", 0.8333, 1.0, 0.1581], ["Ga", 0.6667, 0.1667, 0.1581], ["Ga", 0.8333, 0.5, 0.1581], ["Ga", 0.0, 0.8333, 0.1581], ["Ga", 1.0, 0.3333, 0.1581], ["N", 0.0, 0.5, 0.171], ["N", 0.1667, 0.8333, 0.171], ["N", 0.0, 0.0, 0.171], ["N", 0.1667, 0.3333, 0.171], ["N", 0.3333, 0.6667, 0.171], ["N", 0.3333, 0.1667, 0.171], ["N", 0.5, 0.5, 0.171], ["N", 0.6667, 0.8333, 0.171], ["N", 0.5, 0.0, 0.171], ["N", 0.6667, 0.3333, 0.171], ["N", 0.8333, 0.6667, 0.171], ["N", 0.8333, 0.1667, 0.171], ["Ga", 0.0, 0.5, 0.2107], ["Ga", 0.1667, 0.8333, 0.2107], ["Ga", 0.0, 0.0, 0.2107], ["Ga", 0.1667, 0.3333, 0.2107], ["Ga", 0.3333, 0.6667, 0.2107], ["Ga", 0.3333, 0.1667, 0.2107], ["Ga", 0.5, 0.5, 0.2107], ["Ga", 0.6667, 0.8333, 0.2107], ["Ga", 0.5, 0.0, 0.2107], ["Ga", 0.6667, 0.3333, 0.2107], ["Ga", 0.8333, 0.6667, 0.2107], ["Ga", 0.8333, 0.1667, 0.2107], ["N", 0.1667, 0.6667, 0.2237], ["N", 0.3333, 1.0, 0.2237], ["N", 0.1667, 0.1667, 0.2237], ["N", 0.3333, 0.5, 0.2237], ["N", 0.5, 0.8333, 0.2237], ["N", 0.5, 0.3333, 0.2237], ["N", 0.6667, 0.6667, 0.2237], ["N", 0.8333, 1.0, 0.2237], ["N", 0.6667, 0.1667, 0.2237], ["N", 0.8333, 0.5, 0.2237], ["N", 0.0, 0.8333, 0.2237], ["N", 1.0, 0.3333, 0.2237], ["H", 0.3333, 1.0, 0.2444], ["H", 0.1667, 0.1667, 0.2444], ["H", 0.3333, 0.5, 0.2444], ["H", 0.5, 0.8333, 0.2444], ["H", 0.6667, 0.6667, 0.2444], ["H", 0.6667, 0.1667, 0.2444], ["H", 0.8333, 0.5, 0.2444], ["H", 0.0, 0.8333, 0.2444], ["H", 1.0, 0.3333, 0.2444], ["O", 0.0117, 0.5387, 0.9616], ["O", 0.1674, 0.4749, 0.8467], ["Nd", 0.7559, 0.1539, 0.8803], ["La", 0.8026, 0.8829, 0.7027], ["Nd", 0.3229, 0.5091, 0.6429], ["La", 0.5123, 0.4606, 0.7013], ["O", 0.7046, 0.6189, 0.9022], ["O", 0.917, 0.3805, 0.705], ["La", 0.1317, 0.2405, 0.8796], ["La", 0.6614, 0.1734, 0.6966], ["Nd", 0.9413, 0.3588, 0.6341], ["O", 0.5777, 0.776, 0.7961], ["O", 0.0165, 0.6956, 0.9106], ["O", 0.1038, 0.0152, 0.8886], ["O", 0.4595, 0.0261, 0.7818], ["O", 0.3346, 0.4806, 0.7968], ["O", 0.8268, 0.3597, 0.9097], ["O", 0.788, 0.6178, 0.6062], ["O", 0.8463, 0.5433, 0.857], ["La", 0.6343, 0.1883, 0.8137], ["La", 0.3487, 0.9387, 0.871], ["O", 0.8736, 0.3934, 0.8029], ["O", 0.2896, 0.2865, 0.7276], ["La", 0.1993, 0.7675, 0.6244], ["La", 0.5489, 0.7482, 0.8799], ["La", 0.6317, 0.9669, 0.6356], ["O", 0.2292, 0.0653, 0.6563], ["O", 0.0337, 0.1055, 0.8054], ["O", 0.8397, 0.746, 0.8142], ["O", 0.1566, 0.8583, 0.9639], ["O", 0.5625, 0.3401, 0.7983], ["O", 0.926, 0.1922, 0.8504], ["La", 0.8167, 0.547, 0.9368], ["La", 0.9835, 0.3287, 0.9417], ["La", 0.1696, 0.0324, 0.9355], ["O", 0.0649, 0.3238, 0.7566], ["O", 0.8227, 0.9303, 0.7498], ["O", 0.1556, 0.4216, 0.9084], ["La", 0.1029, 0.3105, 0.7046], ["La", 0.5529, 0.1345, 0.9388], ["O", 0.1692, 0.3052, 0.962], ["O", 0.5155, 0.8845, 0.8492], ["O", 0.5775, 0.5368, 0.9634], ["O", 0.7143, 0.2393, 0.6509], ["O", 0.0949, 0.3117, 0.6596], ["Nd", 0.7088, 0.6899, 0.6403], ["Nd", 0.2578, 0.7566, 0.9384], ["O", 0.5342, 0.581, 0.8474], ["O", 0.1784, 0.6513, 0.7943], ["La", 0.3532, 0.6691, 0.8216], ["O", 0.3505, 0.6349, 0.961], ["O", 0.0309, 0.0654, 0.7062], ["O", 0.3765, 0.3365, 0.8972], ["Nd", 0.2426, 0.057, 0.7023], ["Nd", 0.9678, 0.6305, 0.8164], ["O", 0.7852, 0.6587, 0.6884], ["La", 0.9848, 0.6255, 0.6986], ["O", 0.52, 0.7355, 0.6591], ["O", 0.4678, 0.9485, 0.9649], ["O", 0.4882, 0.2395, 0.6976], ["Nd", 0.8858, 0.3851, 0.7549], ["Nd", 0.3725, 0.443, 0.938], ["Nd", 0.0718, 0.5544, 0.8802], ["O", 0.3855, 0.7486, 0.7427], ["La", 0.6016, 0.5767, 0.7983], ["O", 0.8344, 0.9445, 0.6557], ["O", 0.6984, 0.34, 0.9631], ["O", 0.6172, 0.9756, 0.9101], ["La", 0.615, 0.9433, 0.7612], ["Nd", 0.0479, 0.0843, 0.76], ["O", 0.4941, 0.4498, 0.6531], ["O", 0.4642, 0.9848, 0.6676], ["O", 0.1568, 0.6417, 0.6602], ["O", 0.7642, 0.0971, 0.7955], ["La", 0.0629, 0.1009, 0.6346], ["O", 0.4613, 0.9941, 0.6082], ["O", 0.9561, 0.9591, 0.9623], ["O", 0.987, 0.6195, 0.745], ["O", 0.3683, 0.1872, 0.9607], ["O", 0.3221, 0.6708, 0.6082], ["O", 0.0527, 0.9537, 0.602], ["O", 0.7944, 0.1228, 0.963], ["La", 0.4652, 0.1937, 0.6415], ["O", 0.654, 0.8097, 0.6062], ["O", 0.8373, 0.1537, 0.608], ["O", 0.3396, 0.9866, 0.9161], ["O", 0.1996, 0.8236, 0.7091], ["La", 0.4552, 0.2234, 0.7591], ["O", 0.0195, 0.5511, 0.6056], ["Nd", 0.8067, 0.9449, 0.8221], ["La", 0.7787, 0.9493, 0.9356], ["La", 0.3935, 0.7808, 0.6932], ["O", 0.5365, 0.5117, 0.7502], ["O", 0.6348, 0.955, 0.7101], ["La", 0.3237, 0.5092, 0.7526], ["O", 0.3244, 0.519, 0.697], ["O", 0.3129, 0.7308, 0.8919], ["O", 0.2197, 0.0208, 0.7525], ["O", 0.7777, 0.885, 0.8705], ["O", 0.6581, 0.2222, 0.7439], ["O", 0.1331, 0.7635, 0.8513], ["O", 0.9283, 0.1378, 0.911], ["La", 0.9268, 0.7828, 0.8757], ["La", 0.2238, 0.8116, 0.759], ["O", 0.1531, 0.336, 0.6085], ["La", 0.594, 0.4316, 0.8706], ["La", 0.0463, 0.3222, 0.8111], ["O", 0.361, 0.2223, 0.6057], ["O", 0.5709, 0.1887, 0.8612]]}, "structure_after_r2scan": {"lattice_angstrom": [[9.567, 5.524, 0.0], [-9.567, 5.524, 0.0], [0.0, 0.0, 49.295]], "sites_fractional": [["Ga", 0.0054, 0.5085, 0.5705], ["Ga", 0.1623, 0.833, 0.5614], ["Ga", 0.9989, 0.9906, 0.5696], ["Ga", 0.1708, 0.3392, 0.572], ["Ga", 0.3415, 0.6749, 0.5723], ["Ga", 0.3289, 0.1719, 0.5708], ["Ga", 0.5193, 0.5094, 0.568], ["Ga", 0.6682, 0.8375, 0.5694], ["Ga", 0.4973, 0.0044, 0.5706], ["Ga", 0.6726, 0.3381, 0.5633], ["Ga", 0.8222, 0.6567, 0.5708], ["Ga", 0.842, 0.1693, 0.5702], ["N", 0.174, 0.6702, 0.556], ["N", 0.3299, 0.005, 0.5562], ["N", 0.1624, 0.1677, 0.5567], ["N", 0.345, 0.5061, 0.5587], ["N", 0.5014, 0.8407, 0.5566], ["N", 0.5029, 0.3354, 0.5561], ["N", 0.6708, 0.6757, 0.5543], ["N", 0.8373, 0.0017, 0.5563], ["N", 0.6695, 0.1681, 0.5568], ["N", 0.8382, 0.5022, 0.555], ["N", 0.99, 0.8207, 0.5548], ["N", 0.0048, 0.3407, 0.5568], ["Ga", 0.1679, 0.665, 0.5162], ["Ga", 0.335, 0.0025, 0.5162], ["Ga", 0.1654, 0.1672, 0.5175], ["Ga", 0.3341, 0.5006, 0.5179], ["Ga", 0.5001, 0.8336, 0.5174], ["Ga", 0.4989, 0.3335, 0.516], ["Ga", 0.6674, 0.6685, 0.5158], ["Ga", 0.8339, 0.0001, 0.5171], ["Ga", 0.6675, 0.1652, 0.5166], ["Ga", 0.8359, 0.5023, 0.5159], ["Ga", 0.9964, 0.8318, 0.5156], ["Ga", 0.0006, 0.334, 0.5175], ["N", 0.0, 0.5, 0.5035], ["N", 0.1667, 0.8333, 0.5035], ["N", 0.0, 0.0, 0.5035], ["N", 0.1667, 0.3333, 0.5035], ["N", 0.3333, 0.6667, 0.5035], ["N", 0.3333, 0.1667, 0.5035], ["N", 0.5, 0.5, 0.5035], ["N", 0.6667, 0.8333, 0.5035], ["N", 0.5, 0.0, 0.5035], ["N", 0.6667, 0.3333, 0.5035], ["N", 0.8333, 0.6667, 0.5035], ["N", 0.8333, 0.1667, 0.5035], ["Ga", 0.0, 0.5, 0.4638], ["Ga", 0.1667, 0.8333, 0.4638], ["Ga", 0.0, 0.0, 0.4638], ["Ga", 0.1667, 0.3333, 0.4638], ["Ga", 0.3333, 0.6667, 0.4638], ["Ga", 0.3333, 0.1667, 0.4638], ["Ga", 0.5, 0.5, 0.4638], ["Ga", 0.6667, 0.8333, 0.4638], ["Ga", 0.5, 0.0, 0.4638], ["Ga", 0.6667, 0.3333, 0.4638], ["Ga", 0.8333, 0.6667, 0.4638], ["Ga", 0.8333, 0.1667, 0.4638], ["N", 0.1667, 0.6667, 0.4508], ["N", 0.3333, 1.0, 0.4508], ["N", 0.1667, 0.1667, 0.4508], ["N", 0.3333, 0.5, 0.4508], ["N", 0.5, 0.8333, 0.4508], ["N", 0.5, 0.3333, 0.4508], ["N", 0.6667, 0.6667, 0.4508], ["N", 0.8333, 1.0, 0.4508], ["N", 0.6667, 0.1667, 0.4508], ["N", 0.8333, 0.5, 0.4508], ["N", 0.0, 0.8333, 0.4508], ["N", 1.0, 0.3333, 0.4508], ["Ga", 0.1667, 0.6667, 0.4111], ["Ga", 0.3333, 1.0, 0.4111], ["Ga", 0.1667, 0.1667, 0.4111], ["Ga", 0.3333, 0.5, 0.4111], ["Ga", 0.5, 0.8333, 0.4111], ["Ga", 0.5, 0.3333, 0.4111], ["Ga", 0.6667, 0.6667, 0.4111], ["Ga", 0.8333, 1.0, 0.4111], ["Ga", 0.6667, 0.1667, 0.4111], ["Ga", 0.8333, 0.5, 0.4111], ["Ga", 0.0, 0.8333, 0.4111], ["Ga", 1.0, 0.3333, 0.4111], ["N", 0.0, 0.5, 0.3981], ["N", 0.1667, 0.8333, 0.3981], ["N", 0.0, 0.0, 0.3981], ["N", 0.1667, 0.3333, 0.3981], ["N", 0.3333, 0.6667, 0.3981], ["N", 0.3333, 0.1667, 0.3981], ["N", 0.5, 0.5, 0.3981], ["N", 0.6667, 0.8333, 0.3981], ["N", 0.5, 0.0, 0.3981], ["N", 0.6667, 0.3333, 0.3981], ["N", 0.8333, 0.6667, 0.3981], ["N", 0.8333, 0.1667, 0.3981], ["Ga", 0.0, 0.5, 0.3584], ["Ga", 0.1667, 0.8333, 0.3584], ["Ga", 0.0, 0.0, 0.3584], ["Ga", 0.1667, 0.3333, 0.3584], ["Ga", 0.3333, 0.6667, 0.3584], ["Ga", 0.3333, 0.1667, 0.3584], ["Ga", 0.5, 0.5, 0.3584], ["Ga", 0.6667, 0.8333, 0.3584], ["Ga", 0.5, 0.0, 0.3584], ["Ga", 0.6667, 0.3333, 0.3584], ["Ga", 0.8333, 0.6667, 0.3584], ["Ga", 0.8333, 0.1667, 0.3584], ["N", 0.1667, 0.6667, 0.3454], ["N", 0.3333, 1.0, 0.3454], ["N", 0.1667, 0.1667, 0.3454], ["N", 0.3333, 0.5, 0.3454], ["N", 0.5, 0.8333, 0.3454], ["N", 0.5, 0.3333, 0.3454], ["N", 0.6667, 0.6667, 0.3454], ["N", 0.8333, 1.0, 0.3454], ["N", 0.6667, 0.1667, 0.3454], ["N", 0.8333, 0.5, 0.3454], ["N", 0.0, 0.8333, 0.3454], ["N", 1.0, 0.3333, 0.3454], ["H", 0.3333, 1.0, 0.3248], ["H", 0.1667, 0.1667, 0.3248], ["H", 0.3333, 0.5, 0.3248], ["H", 0.5, 0.8333, 0.3248], ["H", 0.6667, 0.6667, 0.3248], ["H", 0.6667, 0.1667, 0.3248], ["H", 0.8333, 0.5, 0.3248], ["H", 0.0, 0.8333, 0.3248], ["H", 1.0, 0.3333, 0.3248], ["Ga", 0.0063, 0.5099, 0.9984], ["Ga", 0.1696, 0.8383, 0.0003], ["Ga", 0.9959, 0.9941, 0.9984], ["Ga", 0.1697, 0.3257, 0.9984], ["Ga", 0.3354, 0.6578, 0.9973], ["Ga", 0.3421, 0.1685, 0.9986], ["Ga", 0.5091, 0.5, 0.9981], ["Ga", 0.6679, 0.8335, 0.0077], ["Ga", 0.4923, 0.9886, 0.0008], ["Ga", 0.6681, 0.3322, 0.9992], ["Ga", 0.8366, 0.6675, 0.0083], ["Ga", 0.8242, 0.1591, 0.9987], ["N", 0.1744, 0.6705, 0.0124], ["N", 0.3347, 0.0015, 0.0141], ["N", 0.1664, 0.1587, 0.0119], ["N", 0.3367, 0.4936, 0.012], ["N", 0.4974, 0.8241, 0.0138], ["N", 0.5056, 0.3358, 0.0132], ["N", 0.6692, 0.6673, 0.0146], ["N", 0.8349, 0.0008, 0.0139], ["N", 0.6615, 0.1609, 0.0129], ["N", 0.8361, 0.4997, 0.0136], ["N", 0.0011, 0.8343, 0.0144], ["N", 0.999, 0.3323, 0.0101], ["Ga", 0.1683, 0.6675, 0.0518], ["Ga", 0.3336, 0.0013, 0.0527], ["Ga", 0.1676, 0.166, 0.0516], ["Ga", 0.3335, 0.499, 0.0515], ["Ga", 0.4969, 0.8319, 0.0534], ["Ga", 0.5002, 0.3331, 0.0521], ["Ga", 0.6647, 0.6647, 0.0545], ["Ga", 0.836, 0.0027, 0.0534], ["Ga", 0.6657, 0.1658, 0.0521], ["Ga", 0.8336, 0.4972, 0.0533], ["Ga", 0.0027, 0.8361, 0.0537], ["Ga", 0.0005, 0.3335, 0.051], ["N", 0.0, 0.5, 0.0657], ["N", 0.1667, 0.8333, 0.0657], ["N", 0.0, 0.0, 0.0657], ["N", 0.1667, 0.3333, 0.0657], ["N", 0.3333, 0.6667, 0.0657], ["N", 0.3333, 0.1667, 0.0657], ["N", 0.5, 0.5, 0.0657], ["N", 0.6667, 0.8333, 0.0657], ["N", 0.5, 0.0, 0.0657], ["N", 0.6667, 0.3333, 0.0657], ["N", 0.8333, 0.6667, 0.0657], ["N", 0.8333, 0.1667, 0.0657], ["Ga", 0.0, 0.5, 0.1054], ["Ga", 0.1667, 0.8333, 0.1054], ["Ga", 0.0, 0.0, 0.1054], ["Ga", 0.1667, 0.3333, 0.1054], ["Ga", 0.3333, 0.6667, 0.1054], ["Ga", 0.3333, 0.1667, 0.1054], ["Ga", 0.5, 0.5, 0.1054], ["Ga", 0.6667, 0.8333, 0.1054], ["Ga", 0.5, 0.0, 0.1054], ["Ga", 0.6667, 0.3333, 0.1054], ["Ga", 0.8333, 0.6667, 0.1054], ["Ga", 0.8333, 0.1667, 0.1054], ["N", 0.1667, 0.6667, 0.1184], ["N", 0.3333, 1.0, 0.1184], ["N", 0.1667, 0.1667, 0.1184], ["N", 0.3333, 0.5, 0.1184], ["N", 0.5, 0.8333, 0.1184], ["N", 0.5, 0.3333, 0.1184], ["N", 0.6667, 0.6667, 0.1184], ["N", 0.8333, 1.0, 0.1184], ["N", 0.6667, 0.1667, 0.1184], ["N", 0.8333, 0.5, 0.1184], ["N", 0.0, 0.8333, 0.1184], ["N", 1.0, 0.3333, 0.1184], ["Ga", 0.1667, 0.6667, 0.1581], ["Ga", 0.3333, 1.0, 0.1581], ["Ga", 0.1667, 0.1667, 0.1581], ["Ga", 0.3333, 0.5, 0.1581], ["Ga", 0.5, 0.8333, 0.1581], ["Ga", 0.5, 0.3333, 0.1581], ["Ga", 0.6667, 0.6667, 0.1581], ["Ga", 0.8333, 1.0, 0.1581], ["Ga", 0.6667, 0.1667, 0.1581], ["Ga", 0.8333, 0.5, 0.1581], ["Ga", 0.0, 0.8333, 0.1581], ["Ga", 1.0, 0.3333, 0.1581], ["N", 0.0, 0.5, 0.171], ["N", 0.1667, 0.8333, 0.171], ["N", 0.0, 0.0, 0.171], ["N", 0.1667, 0.3333, 0.171], ["N", 0.3333, 0.6667, 0.171], ["N", 0.3333, 0.1667, 0.171], ["N", 0.5, 0.5, 0.171], ["N", 0.6667, 0.8333, 0.171], ["N", 0.5, 0.0, 0.171], ["N", 0.6667, 0.3333, 0.171], ["N", 0.8333, 0.6667, 0.171], ["N", 0.8333, 0.1667, 0.171], ["Ga", 0.0, 0.5, 0.2107], ["Ga", 0.1667, 0.8333, 0.2107], ["Ga", 0.0, 0.0, 0.2107], ["Ga", 0.1667, 0.3333, 0.2107], ["Ga", 0.3333, 0.6667, 0.2107], ["Ga", 0.3333, 0.1667, 0.2107], ["Ga", 0.5, 0.5, 0.2107], ["Ga", 0.6667, 0.8333, 0.2107], ["Ga", 0.5, 0.0, 0.2107], ["Ga", 0.6667, 0.3333, 0.2107], ["Ga", 0.8333, 0.6667, 0.2107], ["Ga", 0.8333, 0.1667, 0.2107], ["N", 0.1667, 0.6667, 0.2237], ["N", 0.3333, 1.0, 0.2237], ["N", 0.1667, 0.1667, 0.2237], ["N", 0.3333, 0.5, 0.2237], ["N", 0.5, 0.8333, 0.2237], ["N", 0.5, 0.3333, 0.2237], ["N", 0.6667, 0.6667, 0.2237], ["N", 0.8333, 1.0, 0.2237], ["N", 0.6667, 0.1667, 0.2237], ["N", 0.8333, 0.5, 0.2237], ["N", 0.0, 0.8333, 0.2237], ["N", 1.0, 0.3333, 0.2237], ["H", 0.3333, 1.0, 0.2444], ["H", 0.1667, 0.1667, 0.2444], ["H", 0.3333, 0.5, 0.2444], ["H", 0.5, 0.8333, 0.2444], ["H", 0.6667, 0.6667, 0.2444], ["H", 0.6667, 0.1667, 0.2444], ["H", 0.8333, 0.5, 0.2444], ["H", 0.0, 0.8333, 0.2444], ["H", 1.0, 0.3333, 0.2444], ["O", 0.0123, 0.545, 0.9619], ["O", 0.1389, 0.5166, 0.8409], ["Nd", 0.7564, 0.1682, 0.8801], ["La", 0.811, 0.9046, 0.6996], ["Nd", 0.3199, 0.5362, 0.6433], ["La", 0.5218, 0.4822, 0.698], ["O", 0.7036, 0.6285, 0.9034], ["O", 0.9262, 0.4033, 0.7027], ["La", 0.1255, 0.239, 0.8803], ["La", 0.6815, 0.2113, 0.697], ["Nd", 0.9458, 0.3626, 0.6327], ["O", 0.5971, 0.8008, 0.7977], ["O", 0.0169, 0.7003, 0.9126], ["O", 0.0911, 0.0196, 0.8917], ["O", 0.4819, 0.0565, 0.7781], ["O", 0.327, 0.5036, 0.7969], ["O", 0.8289, 0.3655, 0.9093], ["O", 0.713, 0.5716, 0.6007], ["O", 0.8463, 0.5447, 0.8595], ["La", 0.6399, 0.2061, 0.8132], ["La", 0.341, 0.946, 0.8721], ["O", 0.8768, 0.4149, 0.7997], ["O", 0.3045, 0.31, 0.7246], ["La", 0.2566, 0.8374, 0.6315], ["La", 0.5435, 0.7602, 0.8785], ["La", 0.6477, 0.9831, 0.6354], ["O", 0.2355, 0.0587, 0.6548], ["O", 0.0359, 0.115, 0.8039], ["O", 0.8431, 0.7559, 0.8191], ["O", 0.1529, 0.8625, 0.9647], ["O", 0.5553, 0.3537, 0.8016], ["O", 0.9278, 0.2044, 0.8503], ["La", 0.815, 0.5501, 0.9359], ["La", 0.9826, 0.3349, 0.9415], ["La", 0.1743, 0.0433, 0.9368], ["O", 0.0655, 0.3357, 0.7548], ["O", 0.8319, 0.9469, 0.7471], ["O", 0.1548, 0.4324, 0.908], ["La", 0.1116, 0.334, 0.7032], ["La", 0.5537, 0.1304, 0.9395], ["O", 0.1718, 0.3037, 0.9613], ["O", 0.5014, 0.8938, 0.8492], ["O", 0.5629, 0.537, 0.9629], ["O", 0.7176, 0.2452, 0.6501], ["O", 0.1048, 0.3324, 0.6584], ["Nd", 0.7091, 0.702, 0.6387], ["Nd", 0.248, 0.7604, 0.9382], ["O", 0.5308, 0.5838, 0.8489], ["O", 0.1819, 0.7163, 0.7953], ["La", 0.3432, 0.6951, 0.8197], ["O", 0.3325, 0.6317, 0.9607], ["O", 0.0422, 0.0901, 0.7039], ["O", 0.3678, 0.338, 0.8982], ["Nd", 0.2511, 0.0851, 0.7016], ["Nd", 0.972, 0.6397, 0.8191], ["O", 0.7934, 0.6763, 0.6844], ["La", 0.0041, 0.6532, 0.6959], ["O", 0.5491, 0.754, 0.6612], ["O", 0.4585, 0.9404, 0.9653], ["O", 0.4901, 0.2533, 0.6907], ["Nd", 0.9025, 0.4186, 0.7529], ["Nd", 0.364, 0.4557, 0.9367], ["Nd", 0.0663, 0.5638, 0.8809], ["O", 0.398, 0.767, 0.7437], ["La", 0.6028, 0.5926, 0.8019], ["O", 0.847, 0.9617, 0.6536], ["O", 0.7015, 0.3421, 0.9632], ["O", 0.6209, 0.9875, 0.9096], ["La", 0.6285, 0.9565, 0.7617], ["Nd", 0.051, 0.1047, 0.7582], ["O", 0.4965, 0.4729, 0.651], ["O", 0.4428, 0.9645, 0.6599], ["O", 0.1926, 0.6635, 0.662], ["O", 0.7737, 0.1155, 0.7956], ["La", 0.0835, 0.1191, 0.6336], ["O", 0.4796, 0.0209, 0.6068], ["O", 0.9503, 0.9581, 0.9625], ["O", 0.011, 0.6444, 0.7408], ["O", 0.3759, 0.1851, 0.9621], ["O", 0.3339, 0.6944, 0.6089], ["O", 0.019, 0.9428, 0.6039], ["O", 0.7931, 0.121, 0.9622], ["La", 0.4755, 0.2149, 0.6402], ["O", 0.657, 0.8199, 0.6057], ["O", 0.8459, 0.1642, 0.607], ["O", 0.3375, 0.9919, 0.9172], ["O", 0.2176, 0.8581, 0.7072], ["La", 0.4668, 0.2619, 0.7595], ["O", 0.0012, 0.5457, 0.606], ["Nd", 0.8174, 0.9605, 0.8224], ["La", 0.7901, 0.9557, 0.9309], ["La", 0.4074, 0.7967, 0.694], ["O", 0.539, 0.5215, 0.7523], ["O", 0.6478, 0.9894, 0.7077], ["La", 0.3354, 0.5267, 0.7521], ["O", 0.3373, 0.5424, 0.696], ["O", 0.3072, 0.7374, 0.8928], ["O", 0.229, 0.0541, 0.7511], ["O", 0.7764, 0.9015, 0.87], ["O", 0.6744, 0.289, 0.7409], ["O", 0.1217, 0.7797, 0.8546], ["O", 0.9311, 0.1533, 0.9099], ["La", 0.9187, 0.7864, 0.8757], ["La", 0.2399, 0.8494, 0.7569], ["O", 0.1614, 0.3549, 0.6083], ["La", 0.5894, 0.4336, 0.8714], ["La", 0.0378, 0.3292, 0.8101], ["O", 0.3371, 0.211, 0.6062], ["O", 0.576, 0.2023, 0.8618]]}, "definitions": "The barrier for holes is the channel's valence edge less the insulator's, and that for electrons is the insulator's conduction edge less the channel's. By our own rule, the glass's valence edge passes over one filled level for every 20 anions, which in oxides usually puts it 0.2 to 0.7 eV under the highest, and with nitrogen can put it further. Its conduction edge passes over up to as many empty levels that are spread over fewer than ten atoms.", "run_times": ["r²SCAN and HSE06 on the channel's crystal in our DFT code (4 atoms): 11 s on 16 vCPUs (Intel Xeon).", "melt, quench and vibrations of the glass with PET-MAD, 6 runs (90 atoms): 1,825 to 2,388 s each on 4 vCPUs (AMD EPYC).", "r²SCAN relaxation of the glass in our DFT code, 6 runs (90 atoms): 134 to 750 s each on 16 vCPUs (AMD EPYC, Intel Xeon).", "levels of the glass in our DFT code, once with HSE06 and twice with dielectric-dependent PBE0, 6 runs (90 atoms): 271 to 945 s each on 16 vCPUs (AMD EPYC, Intel Xeon).", "melt and quench of the insulator on the channel with PET-MAD, 10 runs (277 atoms): 642 to 1,619 s each on 16 vCPUs (AMD EPYC, Intel Xeon).", "r²SCAN relaxation of the stack in our DFT code, 10 runs (367 atoms): 514 to 1,457 s each on 16 vCPUs (Intel Xeon)."]}